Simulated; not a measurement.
{"film": "amorphous In–Ga–Zn oxide (In:Ga:Zn = 1:3:2)", "defect": "one added H", "method": "Plane-wave PAW DFT in VASP 6.6.1, with the potentials In_d, Ga_d_GW, Zn, O and H, at 450 eV, in a periodic amorphous cell of about 72 metal atoms, made self-consistent at the one k-point (¼, ¼, ¼). Each run begins with a rough one in PBEsol, which in a charged cell gives a BRMIX warning, as it starts from neutral atoms. Every run is a single point at a structure that r²SCAN relaxed in our DFT code, in a cell that a learned potential had quenched. A defect's structure is a minimum from a search about one site. It needn't be the lowest there, nor its charge the stable one. The cell has one defect for about 100 O, and a uniform background cancels any charge. Its O are matched to the perfect film's by the least movement, which also names any vacant site, and a distance from the defect is from the nearest of that site and its H. r²SCAN and LAK are meta-GGAs, and HSE06 is a screened hybrid. A quadrupole coupling, as NMR sees it, is C_Q = eQV_zz/h, where V_zz is the largest principal value in size of the electric field gradient at the nucleus, with the atoms at rest and no spin. η is that tensor's asymmetry, from 0 to 1, and near 1 the sign of C_Q means little. Q is 2.85783 for ²H, −25.58 for ¹⁷O, 772 for ¹¹⁵In, 107 for ⁷¹Ga and 122 for ⁶⁷Zn, in mb (Pyykkö, Mol. Phys. 116, 1328, 2018), the last good to 8%. The cores are frozen, so their polarisation is left out. The atoms described are any H, any hydroxyl's O, the nearest metal to any H on metal and, where electrons are trapped, the nearby metal or pair of metals whose spheres gain most s electrons in r²SCAN. Beside an H, those must also match the metals that hold the electrons in our DFT code. If that leaves no O or no metal, the most changed one is added, which is that within 4 Å whose 1s level the defect moves most, up or down. In, Ga and Zn count as bonded to O within 2.65, 2.35 and 2.5 Å, and to H within 2.45, 2.2 and 2.25, and H to O within 1.3.", "film's_making": "The film is modelled by 8 cubic, periodic and stoichiometric cells of 168 atoms, with no surface and no hydrogen of their own. A learned potential cooled each from a melt, at 10 K/ps from 1,900 to 700 K, at no pressure. r²SCAN relaxed the cells to zero pressure, though a cube keeps a shear stress of about 1 GPa, and aged them: it put a vacancy (neutral, and +2) or a proton at each O, or a hydride beside each metal atom, relaxed, undid that and relaxed again, and kept any form that was over 0.04 eV lower with no O–O or metal–metal bond. A wider search can still find lower ones. A sputtered or ALD film isn't made so, and its structure may differ.", "known_errors": "Against PySCF's r²SCAN with all electrons in 11 small molecules, the gradients at In, Ga and Zn were on average 10 to 12% too small with the usual potentials, and 2 to 4% with semicore ones, which free the next s and p shells. With either they were about 4% too small at O, and 3% too large at H. In four cells of amorphous InGaZnO₄, semicore potentials raised In's by 10%, Ga's by 9% and Zn's by 4%. No value here is corrected for that. In five defects' cells with the usual potentials, a cutoff of 600 eV or four k-points moved an element's in r²SCAN by under 1% on average. No larger cell was tried, and no second code has repeated a film.", "lab_check": "Against seven measured couplings of Zn, Ga and O in crystalline oxides and hydroxides, r²SCAN's median miss was 20%, which misses our bar of 15%, LAK's 20% and HSE06's 18%. r²SCAN's were 20 to 26% too small at three Ga, 43% at the one Zn, and up to 17% too large at three O. With semicore potentials, which we tried afterwards, its median miss was 18%. We found none at In or H, or in a film.", "series": "Quadrupole couplings: added H atoms in amorphous In–Ga–Zn oxide (In:Ga:Zn = 1:3:2)", "cell": {"name": "cell 1, site 112", "atoms_with_no_defect": "In12 Ga36 Zn24 O96", "side_Å": 12.82, "film's_density_g/cm³": 5.48}, "charge": "−1", "hydrogen_is": "H on metal", "atoms_within_4_Å_of_the_defect_or_described_below,_by_their_numbers_in_this_cell,_xyz_in_Å": "H 168: 0.00 0.00 0.00; Ga 26: -1.39 -0.51 0.43; O 151: 0.69 1.89 1.39; In 1: 2.13 -1.18 0.65; Zn 59: 1.61 1.89 -0.42; O 106: 2.36 0.13 -0.90; O 95: 0.56 -2.47 0.28; O 73: -2.29 1.06 0.95; O 147: -2.36 -0.90 -1.10; Ga 38: -1.09 2.25 1.60; O 112: -1.70 -1.68 1.81; Zn 58: 2.16 -0.88 -2.53; O 141: 0.54 2.89 -1.80; O 83: 2.18 -0.59 2.61; Zn 64: -2.68 0.77 -2.14; O 90: 0.59 -1.96 -2.86; Zn 62: 1.47 1.25 3.05; Zn 68: -0.23 -3.04 1.99; In 0: 0.64 -3.52 -1.51; Ga 44: -2.45 -2.48 -1.93", "about_this_form": ["The perfect film here is a lower form of the cell, to which the search for this defect led.", "This form came from a search for H on metal, which usually isn't the lowest at this charge: in r²SCAN a hydroxyl beside a metal–metal bond is often lower."], "nuclei": [{"nucleus": "²H of atom 168", "is": "an H on metal", "neighbours_(and_how_many_O_each_metal_has)": "Ga at 1.54 Å (3 O); nearest O at 2.44 and 2.52 Å", "C_Q_MHz": {"r²SCAN": 0.081, "LAK": 0.085, "HSE06": 0.082}, "η": {"r²SCAN": 0.12, "LAK": 0.12, "HSE06": 0.13}}, {"nucleus": "¹⁷O of atom 95", "is": "the most changed O within 4 Å", "neighbours_(and_how_many_O_each_metal_has)": "Zn at 1.97 Å (4 O), In at 2.06 Å (4 O), In at 2.08 Å (5 O)", "from_the_defect_Å": 2.55, "in_the_perfect_film": "Ga at 1.95 Å (4 O), In at 2.14 Å (4 O), Zn at 2.20 Å (4 O), In at 2.30 Å (5 O)", "moved_from_there_Å": 0.63, "in_the_perfect_film_in_r²SCAN": {"C_Q_MHz": 2.97, "η": 0.87}, "C_Q_MHz": {"r²SCAN": 5.06, "LAK": 4.78, "HSE06": 5.24}, "η": {"r²SCAN": 0.19, "LAK": 0.19, "HSE06": 0.23}}, {"nucleus": "⁷¹Ga of atom 26", "is": "the nearest metal to an H on metal", "neighbours": "O at 1.84, 1.85 and 1.88 Å; H at 1.54 Å; nearest metal Ga at 3.02 Å", "from_the_defect_Å": 1.54, "in_the_perfect_film": "O at 1.82, 1.82, 1.84 and 1.95 Å; nearest metal Zn at 2.97 Å", "moved_from_there_Å": 0.33, "in_the_perfect_film_in_r²SCAN": {"C_Q_MHz": 27.0, "η": 0.35}, "C_Q_MHz": {"r²SCAN": -23.0, "LAK": -22.9, "HSE06": -23.6}, "η": {"r²SCAN": 0.53, "LAK": 0.54, "HSE06": 0.53}}], "other_atoms_within_4_Å": {"columns": "the atom (and its neighbours), its distance from the defect in Å, C_Q in MHz in the perfect film in r²SCAN, the same here in r²SCAN, LAK and HSE06, and η here in r²SCAN", "rows": ["O 151 (GaZn2) 2.44 5.36 6.73 6.43 6.82 0.31", "In 1 (4 O) 2.52 -294 231 228 245 0.56", "Zn 59 (4 O) 2.52 -9.3 -9.4 -9.6 -9.8 0.50", "O 106 (InZn2) 2.52 5.13 5.25 4.84 5.44 0.23", "O 73 (Ga2Zn) 2.69 4.25 3.38 3.12 3.55 0.15", "O 147 (Ga2Zn) 2.76 5.76 5.71 5.31 5.91 0.44", "Ga 38 (4 O) 2.97 17.9 -19.1 -19.1 -20.2 0.69", "O 112 (Ga2Zn) 3.00 4.17 4.84 4.42 5.06 0.75", "Zn 58 (4 O) 3.44 18.5 22.2 22.8 22.8 0.28", "O 141 (InGaZn) 3.45 5.80 5.69 5.23 5.96 0.18", "O 83 (In2Zn2) 3.45 -2.34 -2.07 -1.90 -2.25 0.90", "Zn 64 (4 O) 3.51 23.9 23.9 24.4 24.2 0.26", "O 90 (InGaZn) 3.51 5.30 4.73 4.47 4.86 0.20", "Zn 62 (4 O) 3.61 16.0 17.8 18.3 18.3 0.90", "Zn 68 (4 O) 3.64 30.3 20.5 20.9 21.0 0.71", "In 0 (5 O) 3.88 -391 400 397 420 0.59", "Ga 44 (4 O) 3.98 -10.8 -15.3 -15.4 -16.1 0.28"]}, "run_times": ["r²SCAN ground state, with core levels and field gradients, in VASP, 2 runs (168 to 169 atoms): 675 to 760 s each on 16 vCPUs (AMD EPYC, Intel Xeon).", "LAK ground state, with core levels and field gradients, in VASP (169 atoms): 752 s on 16 vCPUs (AMD EPYC).", "HSE06 ground state, with core levels and field gradients, in VASP (169 atoms): 3,445 s on 16 vCPUs (AMD EPYC)."]}